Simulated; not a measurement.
{"material": "Mo₀.₅W₀.₅S₂ on ZrSeS", "family": "stacked monolayers of transition-metal dichalcogenides", "design": {"first": "ZrSeS", "second": "Mo0.5W0.5S2"}, "what": "The band offsets of one monolayer on another. The barrier for an electron is the second sheet's conduction edge less the first's, and for a hole the first's valence edge less the second's. Where a sheet's two faces are of different elements, the one named last faces the other sheet. A polar sheet's free structure may be given either way up. No sheet's stability was tested. Structures are Cartesian, in Å.", "method": "Each free sheet is relaxed in r²SCAN+rVV10 within its structure type, after a rough relaxation in PBEsol. Its band edges against the vacuum are HSE06's, with r²SCAN's shift by spin–orbit coupling. A slightly strained common cell, relaxed in r²SCAN+rVV10, adds the dipole that joining makes. It stands for a twisted or incommensurate stack, on which the spacing and binding depend. The sheets' mixing of states and screening of each other are left out, as are excitons, and an alloy is one ordered cell. All is in VASP, without spin polarisation.", "check_against_measurements": {"summary": "Five measured barriers for electrons, all between dichalcogenides of Mo, W or Pt, were missed by 0.07 eV on average, and the difference between two that share a sheet by 0.13 eV, against 0.29 for predicting no change. Three are differences of excitons' energies that neglect their binding, so are probably too small (Baranowski 2017, Catanzaro 2023, Zhao 2024), one is converted from a valence offset (Li 2021, with Goryca 2019's gaps), and the only one from tunnelling spectra was missed by 0.26 eV (Zhang 2025). No polar sheet, no sheet of Zr, Hf or Pd, and no gap or binding energy was checked.", "properties": {"barrier for electrons": {"bar": "missed, with only five measured junctions and four independent changes, where it asks for six of each (their error in a change was 0.13 eV, against 0.29 for predicting none)", "least_change_taken_as_resolved": "0.3 eV"}}, "failed": {"barrier for holes": "an error in a change of 1.12 eV, against a bar of 0.35 and 1.07 for predicting no change, mostly through three doubtful measurements among nine"}}, "caution": "Some of these results are doubtful; see the notes after them.", "first": {"name": "ZrSeS", "formula": "ZrSeS", "structure_type": "octahedra, like CdI₂", "edges_against_the_facing_vacuum_eV": {"r2SCAN": {"valence": -6.17, "conduction": -5.092}, "HSE06": {"valence": -6.421, "conduction": -4.932}, "HSE06_with_spin_orbit_shift": {"valence": -6.305, "conduction": -4.929}}, "edges_in_this_cell's_zone": ["Γ", "M"], "gap_eV": 1.376, "least_direct_gap_eV": 1.981, "vacuum_rise_from_far_to_facing_side_eV": -0.084, "before_relaxing": {"symbols": ["S", "Zr", "Se"], "cell": [[3.6751, 0.0, 0.0], [-1.83755, 3.18273, 0.0], [0.0, 0.0, 17.151943]], "positions": [[-0.0, 2.12182, 7.0], [0.0, 0.0, 8.450097], [1.83755, 1.06091, 10.151943]]}, "relaxed": {"symbols": ["S", "Zr", "Se"], "cell": [[3.73564, 0.0, 0.0], [-1.86782, 3.235159, 0.0], [0.0, 0.0, 17.006284]], "positions": [[-0.0, 2.156773, 7.0], [-0.0, 0.0, 8.38677], [1.86782, 1.078386, 10.006284]]}}, "second": {"name": "Mo0.5W0.5S2", "formula": "MoWS4", "structure_type": "trigonal prisms, with the metals ordered in a 2×2 cell", "edges_against_the_facing_vacuum_eV": {"r2SCAN": {"valence": -6.015, "conduction": -4.175}, "HSE06": {"valence": -6.237, "conduction": -4.026}, "HSE06_with_spin_orbit_shift": {"valence": -6.098, "conduction": -4.047}}, "edges_in_this_cell's_zone": ["K", "K"], "gap_eV": 2.051, "least_direct_gap_eV": 2.051, "vacuum_rise_from_far_to_facing_side_eV": 0.0, "before_relaxing": {"symbols": ["S", "Mo", "S", "S", "Mo", "S", "S", "W", "S", "S", "W", "S"], "cell": [[6.3142, 0.0, 0.0], [-3.1571, 5.468258, 0.0], [0.0, 0.0, 17.153204]], "positions": [[-0.0, 1.822753, 7.0], [0.0, 0.0, 8.576602], [-0.0, 1.822753, 10.153204], [-1.57855, 4.556881, 7.0], [-1.57855, 2.734129, 8.576602], [-1.57855, 4.556881, 10.153204], [3.1571, 1.822753, 7.0], [3.1571, 0.0, 8.576602], [3.1571, 1.822753, 10.153204], [1.57855, 4.556881, 7.0], [1.57855, 2.734129, 8.576602], [1.57855, 4.556881, 10.153204]]}, "relaxed": {"symbols": ["S", "Mo", "S", "S", "Mo", "S", "S", "W", "S", "S", "W", "S"], "cell": [[6.349885, 0.000298, 0.0], [-3.174685, 5.498715, 0.0], [0.0, 0.0, 17.119215]], "positions": [[0.002468, 1.83433, 7.0], [0.004849, 0.0028, 8.559608], [0.002468, 1.83433, 10.119215], [-1.584874, 4.583688, 7.0], [-1.582493, 2.752157, 8.559608], [-1.584874, 4.583688, 10.119215], [3.172849, 1.831845, 7.001734], [-0.004997, 5.49583, 8.559608], [3.172849, 1.831845, 10.117481], [1.585507, 4.581203, 7.001734], [1.582345, 2.746472, 8.559608], [1.585507, 4.581203, 10.117481]]}}, "alignment": "type II, with electrons in ZrSeS and holes in Mo₀.₅W₀.₅S₂, 1.22 eV apart", "barriers_from_first_into_second_eV": {"electron": 0.828, "hole": -0.154}, "stack": {"principal_strains": [[-0.0281, -0.0282], [0.0308, 0.0307]], "spacing_A": 3.325, "rigid_binding_meV_per_A2": 15.77, "rise_of_second_sheet_by_the_dipole_eV": -0.054, "before_relaxing": {"symbols": ["S", "Zr", "Se", "S", "Zr", "Se", "S", "Zr", "Se", "S", "Zr", "Se", "S", "Zr", "Se", "S", "Zr", "Se", "S", "Zr", "Se", "S", "Zr", "Se", "S", "Zr", "Se", "S", "Zr", "Se", "S", "Zr", "Se", "S", "Zr", "Se", "S", "Zr", "Se", "S", "Mo", "S", "S", "Mo", "S", "S", "W", "S", "S", "W", "S", "S", "Mo", "S", "S", "Mo", "S", "S", "W", "S", "S", "W", "S", "S", "Mo", "S", "S", "Mo", "S", "S", "W", "S", "S", "W", "S", "S", "Mo", "S", "S", "Mo", "S", "S", "W", "S", "S", "W", "S"], "cell": [[13.090058, 0.0, 0.0], [-6.544528, 11.336034, 0.0], [0.0, 0.0, 23.527499]], "positions": [[-1.509993, 9.010693, 10.006284], [-3.020321, 10.464031, 8.619514], [-3.523874, 8.429359, 7.0], [2.014215, 8.138691, 10.006284], [0.503887, 9.592029, 8.619514], [0.000333, 7.557356, 7.0], [5.538422, 7.266688, 10.006284], [4.028095, 8.720026, 8.619514], [3.524541, 6.685354, 7.0], [9.06263, 6.394686, 10.006284], [7.552303, 7.848023, 8.619514], [7.048749, 5.813351, 7.0], [-0.50322, 5.522683, 10.006284], [-2.013547, 6.976021, 8.619514], [-2.517101, 4.941348, 7.0], [3.020988, 4.65068, 10.006284], [1.510661, 6.104018, 8.619514], [1.007107, 4.069346, 7.0], [6.545196, 3.778678, 10.006284], [5.034869, 5.232016, 8.619514], [4.531315, 3.197343, 7.0], [10.069404, 2.906675, 10.006284], [8.559076, 4.360013, 8.619514], [8.055523, 2.32534, 7.0], [0.503554, 2.034673, 10.006284], [-1.006774, 3.48801, 8.619514], [11.579731, 1.453338, 7.0], [4.027762, 1.16267, 10.006284], [2.517434, 2.616008, 8.619514], [2.01388, 0.581335, 7.0], [7.55197, 0.290667, 10.006284], [6.041642, 1.744005, 8.619514], [-1.00644, 11.045367, 7.0], [4.531649, 10.754699, 10.006284], [9.56585, 0.872003, 8.619514], [2.517768, 10.173364, 7.0], [-5.034201, 9.882696, 10.006284], [0.0, 0.0, 8.619514], [6.041976, 9.301361, 7.0], [3.580226, 3.94726, 16.527499], [3.577767, 5.835131, 14.967891], [3.580226, 3.94726, 13.408284], [5.216358, 1.113251, 16.527499], [5.213898, 3.001123, 14.967891], [5.216358, 1.113251, 13.408284], [0.312413, 3.949975, 16.525765], [3.58793, 0.173127, 14.967891], [0.312413, 3.949975, 13.410018], [1.948545, 1.115966, 16.525765], [1.951799, 3.007136, 14.967891], [1.948545, 1.115966, 13.410018], [0.307962, 9.615277, 16.527499], [0.305502, 11.503148, 14.967891], [0.307962, 9.615277, 13.408284], [1.944093, 6.781268, 16.527499], [1.941634, 8.66914, 14.967891], [1.944093, 6.781268, 13.408284], [-2.959851, 9.617992, 16.525765], [0.315666, 5.841144, 14.967891], [-2.959851, 9.617992, 13.410018], [-1.32372, 6.783983, 16.525765], [-1.320465, 8.675153, 14.967891], [-1.32372, 6.783983, 13.410018], [10.125255, 3.94726, 16.527499], [10.122796, 5.835131, 14.967891], [10.125255, 3.94726, 13.408284], [11.761386, 1.113251, 16.527499], [11.758927, 3.001123, 14.967891], [11.761386, 1.113251, 13.408284], [6.857442, 3.949975, 16.525765], [10.132959, 0.173127, 14.967891], [6.857442, 3.949975, 13.410018], [8.493574, 1.115966, 16.525765], [8.496828, 3.007136, 14.967891], [8.493574, 1.115966, 13.410018], [6.852991, 9.615277, 16.527499], [6.850531, 11.503148, 14.967891], [6.852991, 9.615277, 13.408284], [8.489122, 6.781268, 16.527499], [8.486663, 8.66914, 14.967891], [8.489122, 6.781268, 13.408284], [3.585178, 9.617992, 16.525765], [6.860695, 5.841144, 14.967891], [3.585178, 9.617992, 13.410018], [5.221309, 6.783983, 16.525765], [5.224564, 8.675153, 14.967891], [5.221309, 6.783983, 13.410018]]}, "relaxed": {"symbols": ["S", "Zr", "Se", "S", "Zr", "Se", "S", "Zr", "Se", "S", "Zr", "Se", "S", "Zr", "Se", "S", "Zr", "Se", "S", "Zr", "Se", "S", "Zr", "Se", "S", "Zr", "Se", "S", "Zr", "Se", "S", "Zr", "Se", "S", "Zr", "Se", "S", "Zr", "Se", "S", "Mo", "S", "S", "Mo", "S", "S", "W", "S", "S", "W", "S", "S", "Mo", "S", "S", "Mo", "S", "S", "W", "S", "S", "W", "S", "S", "Mo", "S", "S", "Mo", "S", "S", "W", "S", "S", "W", "S", "S", "Mo", "S", "S", "Mo", "S", "S", "W", "S", "S", "W", "S"], "cell": [[13.090058, 0.0, 0.0], [-6.544528, 11.336034, 0.0], [0.0, 0.0, 23.481212]], "positions": [[-1.510121, 9.00901, 10.100183], [-3.020663, 10.464967, 8.663743], [-3.524123, 8.429197, 7.000221], [2.015147, 8.142681, 10.098967], [0.503233, 9.591801, 8.662947], [0.000155, 7.557239, 7.00008], [5.54133, 7.269883, 10.091661], [4.027962, 8.720187, 8.662707], [3.524232, 6.686441, 7.000421], [9.065976, 6.391744, 10.092121], [7.552068, 7.849259, 8.660727], [7.04881, 5.813245, 7.000063], [-0.501749, 5.520396, 10.099845], [-2.013315, 6.976216, 8.66224], [-2.516376, 4.939933, 7.000388], [3.018093, 4.653838, 10.094737], [1.509623, 6.104274, 8.662385], [1.006956, 4.06878, 7.000361], [6.541807, 3.777684, 10.088226], [5.033783, 5.231604, 8.659724], [4.530201, 3.197196, 7.0], [10.068514, 2.902506, 10.097831], [8.559597, 4.359892, 8.660272], [8.055278, 2.324476, 7.000079], [0.502995, 2.034218, 10.101682], [-1.007014, 3.487124, 8.663929], [11.580111, 1.453025, 7.000093], [4.023532, 1.163242, 10.099059], [2.516587, 2.615379, 8.662692], [2.0133, 0.581296, 7.000095], [7.549106, 0.289196, 10.097903], [6.042041, 1.742892, 8.66118], [-1.007676, 11.04509, 7.000309], [4.533476, 10.75687, 10.100131], [9.566807, 0.871061, 8.662829], [2.517729, 10.174071, 7.000223], [-5.032112, 9.882949, 10.098423], [2.4e-05, 0.000285, 8.661586], [6.042068, 9.302373, 7.000003], [3.577075, 3.945188, 16.479394], [3.574919, 5.832253, 14.952075], [3.581668, 3.94168, 13.423435], [5.214369, 1.110356, 16.479309], [5.213475, 2.998613, 14.952344], [5.218842, 1.111368, 13.420154], [0.314947, 3.951483, 16.474921], [3.59049, 0.174039, 14.948749], [0.31706, 3.952372, 13.418473], [1.951327, 1.117503, 16.47298], [1.953121, 3.007103, 14.948304], [1.953095, 1.115598, 13.419969], [0.305256, 9.613838, 16.477311], [6.850082, 0.165736, 14.949259], [0.30616, 9.613594, 13.415464], [1.941122, 6.77902, 16.47889], [1.939348, 8.66694, 14.948236], [1.941558, 6.776213, 13.418364], [-2.957242, 9.620119, 16.475473], [0.316952, 5.841769, 14.948857], [-2.958274, 9.621274, 13.419983], [-1.320472, 6.786224, 16.474015], [-1.319319, 8.677154, 14.948173], [-1.322649, 6.788097, 13.421943], [10.123625, 3.946295, 16.479008], [-2.969067, 5.836157, 14.951106], [10.12319, 3.951482, 13.421501], [11.75931, 1.111285, 16.477477], [-1.332222, 3.000447, 14.947517], [11.758461, 1.113057, 13.414219], [6.860522, 3.951253, 16.479071], [10.135731, 0.173906, 14.948396], [6.863016, 3.953357, 13.432529], [8.497245, 1.117253, 16.474627], [8.500197, 3.008961, 14.952138], [8.499264, 1.11991, 13.423592], [6.849874, 9.61478, 16.478225], [0.3028, 0.166508, 14.947229], [6.84608, 9.612294, 13.41896], [8.487191, 6.780031, 16.481212], [-4.606202, 8.669634, 14.950299], [8.482531, 6.782835, 13.426161], [3.587175, 9.619893, 16.475618], [6.862334, 5.842413, 14.954981], [3.585716, 9.617838, 13.420673], [5.223616, 6.786084, 16.477102], [5.223983, 8.676227, 14.95045], [5.221471, 6.781713, 13.43196]]}}, "notes_on_the_results": {"warnings": ["One barrier is too near zero for this method to settle the type of alignment."]}, "run_times": ["r²SCAN+rVV10 relaxation of a free sheet in VASP, on 9×9 k-points (3 atoms): 398 s on 16 vCPUs (AMD EPYC).", "r²SCAN and HSE06 bands of a free sheet in VASP, on 12×12 k-points (3 atoms): 125 s on 16 vCPUs (Intel Xeon).", "r²SCAN bands of a free sheet with spin–orbit coupling in VASP, on 24×24 k-points (3 atoms): 272 s on 16 vCPUs (AMD EPYC).", "r²SCAN+rVV10 relaxation of a free sheet in VASP, on 5×5 k-points (12 atoms): 887 s on 16 vCPUs (AMD EPYC).", "r²SCAN and HSE06 bands of a free sheet in VASP, on 6×6 k-points (12 atoms): 373 s on 60 vCPUs (Intel Xeon).", "r²SCAN bands of a free sheet with spin–orbit coupling in VASP, on 6×6 k-points (12 atoms): 262 s on 60 vCPUs (Intel Xeon).", "r²SCAN+rVV10 search for the stack's spacing in VASP, on 2×2 k-points (87 atoms): 1,904 s on 60 vCPUs (Intel Xeon).", "r²SCAN+rVV10 relaxation of the stack in VASP, on 2×2 k-points (87 atoms): 1,624 s on 60 vCPUs (Intel Xeon).", "r²SCAN+rVV10 energy and dipole of the stack in VASP, on 2×2 k-points (87 atoms): 938 s on 60 vCPUs (AMD EPYC).", "r²SCAN+rVV10 energy and dipole of the stack's lower sheet in VASP, on 2×2 k-points (39 atoms): 338 s on 60 vCPUs (Intel Xeon).", "r²SCAN+rVV10 energy and dipole of the stack's upper sheet in VASP, on 2×2 k-points (48 atoms): 671 s on 60 vCPUs (AMD EPYC)."]}